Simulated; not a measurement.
{"formula": "Hf3Mn2Fe7", "space_group": "R-3m", "property": "orbital make-up of the electronic states", "method": {"name": "r²SCAN, with Löwdin's projections of the states", "program": "our DFT code", "known_error": "In our tests on 61 crystals, our DFT code and VASP agreed within 0.05 eV on a centre and 1 point on a share nine times in ten, but another choice of orbitals often changes a share by 10 to 60% of itself, and typically moves a centre by 0.1 eV, or by 0.3 for an early metal's d and 0.7 for a metal's p."}, "notes": ["Our DFT code projects the states on free atoms' orbitals, made orthogonal by Löwdin's method, and our own script averages over energy, so counts and shares are approximate.", "A shell's centre is the mean energy of the middle 80% of its filled states, over all its element's atoms, and its marks are the means around their 10% and 90% points. Its count includes its share of the bonds, so a formally empty shell has one too.", "Energies are from the Fermi level, and states are counted down to −12 eV, or −17 for Hf 5d. A shell may have gaps between its marks, so its centre is a mean and needn't be a level. Weight in a distant band can pull a mark far out, and the centre too.", "Densities of states are of both spins, and are converged to about 5%, except beside narrow peaks and in dips. Those at the Fermi level are averaged over about 0.1 eV, so beside a steep edge they take in its tail.", "The rest of the states lies in shells that aren't named, such as most elements' outer s, or in no orbital, as between the atoms. Most metals' empty p shells aren't projected on, so their neighbours' counts and shares take in part of that weight.", "These states are calculated without spin–orbit coupling, which would split Hf 5d.", "The remaining notes are on the crystal's structure and ground state.", "r²SCAN puts the magnetic metals Cr, Fe and Co too low in energy beside many of their compounds, so one that has been made can seem unstable, most of all where that element is among its competing phases.", "r²SCAN can give a metal moments that are too large, or that the real one lacks, and can choose the wrong order."], "structure": {"cell": {"a": 4.93, "c": 24.204}, "sites": [["Hf", "3a", 0, 0, 0], ["Hf", "6c", 0, 0, 0.1417], ["Mn", "6c", 0, 0, 0.334], ["Fe", "3b", 0, 0, 0.5], ["Fe", "18h", 0.1636, 0.8364, 0.2481]], "relaxed_in": "r²SCAN", "starting_structure": "a calculated one from the Alexandria database"}, "values": {"filled_shells": {"Hf 5d": {"electrons_per_atom": 3.2, "centre_eV": -2.31, "lower_mark_eV": -4.6, "upper_mark_eV": -0.6}, "Mn 3d": {"electrons_per_atom": 5.7, "centre_eV": -2.77, "lower_mark_eV": -4.2, "upper_mark_eV": -0.7}, "Fe 3d": {"electrons_per_atom": 6.8, "centre_eV": -2.43, "lower_mark_eV": -4.2, "upper_mark_eV": -0.8}}, "states_at_the_fermi_level_per_eV_per_atom": 0.68, "mean_states_per_eV_per_atom_in_ranges_from_the_fermi_level": {"−1.5 to 0 eV": 1.21, "−0.3 to 0 eV": 0.73, "0 to 0.3 eV": 0.52, "0 to 1.5 eV": 0.89}, "shares_at_the_fermi_level_percent": {"Fe 3d": 43, "Hf 5d": 20, "Mn 3d": 18, "the rest": 19}, "states_at_the_fermi_level_per_eV_per_atom_of_its_element": {"Hf 5d": 0.53, "Mn 3d": 0.72, "Fe 3d": 0.5}}, "ground_state": {"method": "r²SCAN", "program": "our DFT code", "energy_above_hull_meV_per_atom": 91, "magnetic_order": "antiferromagnetic"}, "notes_on_the_results": {"notes": ["Within 1.5 eV of the Fermi level the density of states, per eV and atom and averaged over about 0.1 eV, is highest (1.87) at −1.10 eV. Within 1.5 eV of the Fermi level it is lowest (0.45) at +0.15 eV."]}, "run_times": {"this_property": ["Our DFT code, r²SCAN single point with density of states (24 atoms, 8×8×8 k-mesh, 16×16×16 k-mesh for the density of states, spin-polarised): 8.0 min on 16 vCPUs (Intel Xeon)."]}}